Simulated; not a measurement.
{"formula": "Ba10Sn5Te14S6", "space_group": "Pm", "property": "Bader charges", "method": {"name": "r²SCAN+rVV10, with Bader's analysis of the density", "program": "our DFT code", "known_error": "In our tests on over 100 crystals, our DFT code's and VASP's mean charges of an element differed by 0.01 e in the median, and by about 0.3 e at most, in perchlorates, where our DFT code's match a calculation with all the electrons."}, "notes": ["Sites are numbered by element in the order of the structure's list, and are given only where an element's atoms differ by 0.05 e or more.", "A Bader charge is not an oxidation state: in a salt it's usually smaller, and in an alloy it also counts how the atoms share the space.", "Our own script averages the atoms' charges, and gives any maximum of the density on a bond between two like atoms of a non-metal or metalloid to those atoms.", "The values leave out spin–orbit coupling.", "The remaining notes are on the crystal's structure and ground state.", "The gap in r²SCAN+rVV10 is typically 20 to 30% too narrow, by our tests.", "With spin–orbit coupling a gap in r²SCAN+rVV10 is usually too narrow, so it needn't be nearer the real one than the gap without."], "caution": "The crystal's structure or ground state is in some doubt; see the notes after the results.", "structure": {"cell": {"a": 7.059, "b": 11.123, "c": 33.194, "beta": 93.69}, "sites": [["Ba", "1a", 0, 0, 0], ["Ba", "1a", 0.1697, 0, 0.603], ["Ba", "1a", 0.3491, 0, 0.195], ["Ba", "1a", 0.5535, 0, 0.7988], ["Ba", "1a", 0.7605, 0, 0.3992], ["Ba", "1b", 0.0373, 0.5, 0.8645], ["Ba", "1b", 0.2544, 0.5, 0.4703], ["Ba", "1b", 0.4471, 0.5, 0.0666], ["Ba", "1b", 0.661, 0.5, 0.6724], ["Ba", "1b", 0.8505, 0.5, 0.2683], ["Ba", "2c", 0.0941, 0.2603, 0.7372], ["Ba", "2c", 0.31, 0.2489, 0.3322], ["Ba", "2c", 0.5109, 0.2403, 0.9367], ["Ba", "2c", 0.7147, 0.2499, 0.5342], ["Ba", "2c", 0.9006, 0.2497, 0.1313], ["Sn", "1a", 0.1278, 0, 0.8779], ["Sn", "1a", 0.3305, 0, 0.4783], ["Sn", "1a", 0.5215, 0, 0.0692], ["Sn", "1a", 0.7291, 0, 0.6791], ["Sn", "1a", 0.925, 0, 0.2761], ["Sn", "1b", 0.1027, 0.5, 0.5895], ["Sn", "1b", 0.2901, 0.5, 0.185], ["Sn", "1b", 0.5193, 0.5, 0.7874], ["Sn", "1b", 0.6975, 0.5, 0.387], ["Sn", "1b", 0.8986, 0.5, 0.9853], ["Te", "1a", 0.0468, 0, 0.7961], ["Te", "1a", 0.25, 0, 0.396], ["Te", "1a", 0.6586, 0, 0.5967], ["Te", "1a", 0.8389, 0, 0.194], ["Te", "1b", 0.0727, 0.5, 0.3698], ["Te", "1b", 0.2715, 0.5, 0.9664], ["Te", "1b", 0.4773, 0.5, 0.5722], ["Te", "1b", 0.6651, 0.5, 0.1682], ["Te", "2c", 0.0049, 0.2008, 0.916], ["Te", "2c", 0.1848, 0.2994, 0.2257], ["Te", "2c", 0.2065, 0.1993, 0.5171], ["Te", "2c", 0.4024, 0.3031, 0.8289], ["Te", "2c", 0.3869, 0.197, 0.1083], ["Te", "2c", 0.5887, 0.3003, 0.4278], ["Te", "2c", 0.5906, 0.2002, 0.7155], ["Te", "2c", 0.7944, 0.3001, 0.027], ["Te", "2c", 0.8021, 0.1998, 0.3148], ["Te", "2c", 0.9922, 0.3, 0.63], ["S", "1a", 0.0704, 0, 0.6923], ["S", "1a", 0.2693, 0, 0.2856], ["S", "1a", 0.4612, 0, 0.9966], ["S", "1a", 0.472, 0, 0.8882], ["S", "1a", 0.6745, 0, 0.4887], ["S", "1a", 0.8609, 0, 0.0852], ["S", "1b", 0.1076, 0.5, 0.1206], ["S", "1b", 0.321, 0.5, 0.7247], ["S", "1b", 0.5136, 0.5, 0.3224], ["S", "1b", 0.7079, 0.5, 0.9221], ["S", "1b", 0.8516, 0.5, 0.7705], ["S", "1b", 0.9193, 0.5, 0.5249]], "relaxed_in": "r²SCAN+rVV10", "starting_structure": "a calculated one from the Open Quantum Materials Database"}, "values": {"mean_charges_e": {"Ba": 1.46, "Sn": 1.02, "Te": -0.92, "S": -1.15}, "charges_of_unlike_sites_e": {"Ba1": 1.5, "Ba2": 1.47, "Ba3": 1.46, "Ba4": 1.46, "Ba5": 1.46, "Ba6": 1.5, "Ba7": 1.46, "Ba8": 1.46, "Ba9": 1.47, "Ba10": 1.46, "Ba11": 1.47, "Ba12": 1.45, "Ba13": 1.47, "Ba14": 1.45, "Ba15": 1.44, "Sn1": 0.97, "Sn2": 0.99, "Sn3": 1.18, "Sn4": 0.98, "Sn5": 0.99, "Sn6": 0.98, "Sn7": 0.98, "Sn8": 1.16, "Sn9": 0.98, "Sn10": 0.98}, "mean_basin_volumes_Å3": {"Ba": 29.2, "Sn": 22.5, "Te": 49.3, "S": 33.0}}, "ground_state": {"method": "r²SCAN+rVV10", "program": "our DFT code", "energy_above_hull_meV_per_atom": 2, "magnetic_order": "none"}, "notes_on_the_results": {"notes": ["The remaining notes are on the crystal's structure and ground state.", "The ground state's band edges weren't searched for again with spin–orbit coupling, so its gap with that may be too wide."]}, "run_times": {"this_property": ["Our DFT code, r²SCAN+rVV10 single point with Bader charges (70 atoms, 18 k-points): 7.0 min on 16 vCPUs (Intel Xeon)."]}}